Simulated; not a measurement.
{"formula": "SnGe3O8", "space_group": "Immm", "property": "point defect", "of": {"defect": "Al on Ge's site", "site": ["Ge", "4f", 0.2527, 0.5, 0]}, "method": {"name": "HSE06 supercell at one k-point, with the atoms relaxed from where r²SCAN left them after a search in PBEsol, and corrected for its size, with r²SCAN's changes of energy in a larger supercell of 252 atoms", "program": "VASP 6.6.1, with our DFT code for the band gap and the permittivities, and pydefect 0.10.1 for the correction", "known_error": "Only two deep acceptors' levels were checked, which were 0.06 and 0.13 eV deeper than measured; it binds localised holes less deeply than our study in r²SCAN, by up to 2 eV in the widest gaps; those tests had no larger supercell and no relaxation in the hybrid."}, "notes": ["This Al has no valence electron left to give once the defect's charge is −1, so at +1 the further holes are on the host's atoms, some of which may have formed a new bond. Only the nearest neighbours are listed, so longer bonds may be left out. An element's sites are numbered in the order in which the structure lists them.", "The remaining notes are on the crystal's structure and ground state.", "The gap of an oxide of Zn, Cd, In or tetravalent Sn in r²SCAN is often half the real one."], "caution": "Some of these results are doubtful; see the notes after them.", "values": {"host_band_gap_eV": 3.3, "stable_charges": null, "transition_levels": [{"charges": "+1/0", "above_valence_band_eV": null, "below_conduction_band_eV": null}, {"charges": "0/-1", "above_valence_band_eV": null, "below_conduction_band_eV": null}]}, "structure": {"cell": {"a": 5.914, "b": 6.322, "c": 6.424}, "sites": [["Sn", "2a", 0, 0, 0], ["Ge", "2b", 0, 0.5, 0.5], ["Ge", "4f", 0.2527, 0.5, 0], ["O", "4i", 0, 0, 0.3144], ["O", "4j", 0.5, 0, 0.3107], ["O", "8n", 0.2667, 0.1998, 0]], "relaxed_in": "r²SCAN", "starting_structure": "an ordered model of a disordered alloy, made by putting other elements into a structure from the Materials Project or the Crystallography Open Database and relaxing it with the learned potential PET-OMat"}, "ground_state": {"method": "r²SCAN", "program": "our DFT code", "energy_above_hull_meV_per_atom": 42, "magnetic_order": "none"}, "notes_on_the_results": {"notes": ["Charges from +1 to −1 were calculated, in a supercell of 96 atoms whose images lie 10.8 Å apart. There, at one mean-value k-point, away from Γ, VASP relaxed 23 defect structures with PBEsol, and then, with r²SCAN, the best at each charge that the defect held. A relaxation stops, often at its first step in the second functional, once it is predicted to gain under 4 meV more in the first or 8 meV in the second, and that gain is counted. One that runs out of steps may have up to 50 meV left. The size correction (after Kumagai and Oba) uses a static permittivity of 10.8 to 19.6 by axis. Each of two sites of Ge had its own search through the charges. The numbers here are for the site Ge2, on which the defect costs least in r²SCAN, to within 0.05 eV, at a charge of 0.", "VASP then relaxed the perfect cell and four of the defect's structures in HSE06, on the same lattice. The perfect cell's atoms hardly moved. The valence-band top is the perfect cell's highest level, moved by r²SCAN's step from its k-point to the true top. The gap of 3.30 eV is HSE06's by our DFT code on r²SCAN's structure, plus the 0.02 eV by which relaxing widened it at the cell's k-point. These values leave out spin–orbit coupling, which hardly changes the ground state's gap.", "With r²SCAN, VASP also relaxed the states that are stable or nearly so in a larger supercell, of 252 atoms whose images lie 14.1 Å apart, and corrected them likewise. That changed their energies by +0.02 eV at 0 and −0.01 eV at −1. HSE06 wasn't run in that cell, and its energies at those charges are given the same changes.", "As the Fermi level rises through the gap, the defect's charge seems to go from +1 to 0, then −1. (+1/0) isn't settled: at a charge of 0, the study in r²SCAN, with self-interaction taken out, traps its hole, and the hybrid binds it less than that study does, and by under 0.6 eV if at all, starting from a structure from that study. The charge of +1 may not be stable at all, since the state at a charge of 0 may lie lower. (0/−1) isn't settled: at a charge of 0, the study in r²SCAN, with self-interaction taken out, traps its hole, and the hybrid binds it less than that study does, and by under 0.6 eV if at all, starting from a structure from that study. Whatever that state's energy, the charges +1 and −1 cross 0.29 eV above the valence-band top and 3.01 eV below the conduction-band bottom, so the acceptor level is at least that deep.", "Counting from the valence-band top, the study from r²SCAN's energies, in HSE06's gap of 3.28 eV on r²SCAN's structure, has (0/−1) at 0.86 eV. That study's energy at a charge of 0 isn't plain r²SCAN's, whose self-interaction tends to spread a carrier. The trapped hole's energy is taken from its orbital, as calculated in the same structure without that carrier.", "At a charge of −1, it has 6 O at 1.89 to 1.95 Å, where Ge had 6 O at 1.88 to 1.93 Å. At a charge of +1, it has 6 O at 1.79 to 1.90 Å, where Ge had 6 O at 1.88 to 1.93 Å.", "The defect's own relaxation in HSE06 gained 0.05 eV at +1 and 0.01 eV at −1. With self-interaction taken out, the study in r²SCAN traps a hole 0.86 eV from the valence-band top, at a charge of 0. Methods can differ by half an eV or more on such a carrier, even on one structure.", "The levels on the other site are only for information, and are from r²SCAN's energies in the first supercell, counted from HSE06's valence-band top. On Ge1 it costs 0.10 eV less in mid-gap, and has (0/−1) at 0.69 eV.", "These further numbers aren't settled. A state at a charge of 0 isn't counted, since a carrier is bound less than in r²SCAN with its self-interaction taken out. If it is counted, then by HSE06's own states, at +1, 0 and −1, (+1/0) lies 0.15 eV above the valence-band top, and (0/−1) lies 0.43 eV above the valence-band top.", "No starting structure put a second hole into the first one's distortion, so a state with two may lie lower than any here, which would deepen its level or add one.", "HSE06 often makes so wide a gap too narrow, by a few tenths of an eV or, in the widest, by over 2 eV, so levels may lie further from one edge or both than is given, and one just inside the true gap may be missed."]}, "run_times": {"this_property": ["Our DFT code, r²SCAN single point (12 atoms, 72 k-points): 5 s on 4 vCPUs (Intel Xeon 6975P-C).", "Our DFT code, HSE06 single point (12 atoms, 108 k-points): 17 s on 16 vCPUs (AMD EPYC).", "Our DFT code, r²SCAN single point with band energies (12 atoms, 192 k-points, bands at 4 k-points): 6 s on 4 vCPUs (AMD EPYC 9R45).", "Our DFT code, r²SCAN DFPT Γ-point phonons, permittivity and Born charges with their ground state (12 atoms, 5×5×5 k-mesh, further k-points of its own for the field's response): 95 s on 4 vCPUs (Intel Xeon 6975P-C).", "pydefect, finite-size charge corrections, 37 runs: 2 to 4 s each on 4 vCPUs, summing to 82 s.", "Its runs, timed or not, include those on the perfect crystal, and the semilocal search for the defect's structures."]}}